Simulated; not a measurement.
{"formula": "Sr3Mg7Ge4", "space_group": "C2/m", "property": "electric field gradients and quadrupole couplings", "method": {"name": "r²SCAN", "program": "dft", "known_error": "In our tests on 74 crystals, 83 quadrupole couplings of various elements lay typically 10% from the measured ones, and within 25% four times in five, though small ones can be far off."}, "notes": ["The gradients are for atoms at rest. Vzz is the tensor's principal value of largest size. A coupling is the size of eQVzz/h, for the isotope's tabulated quadrupole moment Q (Stone, IAEA, INDC(NDS)-0833, 2021). A site's number counts its element's sites in the structure's order."], "caution": "Some of these results are doubtful; see the notes after them.", "structure": {"cell": {"a": 17.298, "b": 4.489, "c": 10.599, "beta": 124.72}, "sites": [["Sr", "2a", 0, 0, 0], ["Sr", "4i", 0.3046, 0, 0.2965], ["Mg", "2c", 0, 0, 0.5], ["Mg", "4i", 0.1655, 0, 0.4271], ["Mg", "4i", 0.3186, 0, 0.9793], ["Mg", "4i", 0.4914, 0, 0.7051], ["Ge", "4i", 0.1208, 0, 0.8385], ["Ge", "4i", 0.3427, 0, 0.732]], "relaxed_in": "r²SCAN", "starting_structure": "a calculated one from the Alexandria database"}, "values": {"sites": {"Sr1": {"Vzz_1e21_V_per_m2": 1.89, "asymmetry": 0.77, "isotope": "87Sr", "quadrupole_coupling_size_MHz": 14.0, "highest_NQR_line_MHz": 2.21}, "Sr2": {"Vzz_1e21_V_per_m2": 4.29, "asymmetry": 0.2, "isotope": "87Sr", "quadrupole_coupling_size_MHz": 31.7, "highest_NQR_line_MHz": 5.26}, "Mg1": {"Vzz_1e21_V_per_m2": -0.8, "asymmetry": 0.54, "Vzz_axis": "at 83° to its shortest bond (to Ge)", "isotope": "25Mg", "quadrupole_coupling_size_MHz": 3.84, "highest_NQR_line_MHz": 1.1}, "Mg2": {"Vzz_1e21_V_per_m2": 0.96, "asymmetry": 0.29, "Vzz_axis": "at 89° to its shortest bond (to Ge)", "isotope": "25Mg", "quadrupole_coupling_size_MHz": 4.6, "highest_NQR_line_MHz": 1.36}, "Mg3": {"Vzz_1e21_V_per_m2": 0.36, "asymmetry": 0.29, "Vzz_axis": "at 83° to its shortest bond (to Ge)", "isotope": "25Mg", "quadrupole_coupling_size_MHz": 1.74, "highest_NQR_line_MHz": 0.515}, "Mg4": {"Vzz_1e21_V_per_m2": -0.63, "asymmetry": 0.05, "Vzz_axis": "towards a neighbouring Ge", "isotope": "25Mg", "quadrupole_coupling_size_MHz": 3.03, "highest_NQR_line_MHz": 0.91}, "Ge1": {"Vzz_1e21_V_per_m2": 6.96, "asymmetry": 0.41, "isotope": "73Ge", "quadrupole_coupling_size_MHz": 33.0, "highest_NQR_line_MHz": 5.42}, "Ge2": {"Vzz_1e21_V_per_m2": 5.7, "asymmetry": 0.85, "isotope": "73Ge", "quadrupole_coupling_size_MHz": 27.0, "highest_NQR_line_MHz": 4.23}}}, "ground_state": {"method": "r²SCAN", "program": "dft", "energy_above_hull_meV_per_atom": 43, "magnetic_order": "none"}, "notes_on_the_results": {"notes": ["At Sr1, Sr2, Ge1 and Ge2, a coarser mesh of k-points may change the gradient by up to a quarter, or by 0.04 × 10²¹ V/m² where it is small.", "Where the asymmetry is near 1, Vzz's sign and axis say little."]}, "run_times": {"this_property": ["r²SCAN single point with electric field gradients, 2 runs (14 atoms): 19 s (288 k-points) and 23 s (576 k-points) on 16 vCPUs."]}}